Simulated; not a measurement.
{"formula": "LaIr2As2", "space_group": "P4/nmm", "property": "optical response and colour of a metal", "method": {"name": "r²SCAN", "program": "dft", "known_error": "In our tests on 21 metals, its reflectance near 633 nm missed the measured one by 4 percentage points in the median, but by 19 to 28 in copper, TiN and AuAl₂, and in an earlier test by 38 in VN."}, "notes": ["The spectrum is that of independent particles, without local fields or spin–orbit coupling. The free electrons' damping isn't calculated, but taken as 0.1 eV. The transitions between bands are smeared by 0.1 eV, and their lifetimes, which would smooth peaks and dips, are left out.", "A reflectance is a flat surface's at normal incidence, and the colour is that of its mirror reflection in daylight. They and ε are means over polarisations. The film is free-standing and has that mean ε, and the sunlight is AM1.5G. The sphere is far smaller than the wavelength, and a value for a range is a mean over photon energy.", "r²SCAN misplaces the f levels of La, so the transitions from or to them are unreliable.", "The lowest plasmon is taken as the first energy at which ε₁ rises through zero with an ε₂ under 2, or under 5 if that zero is sharp. The strongest peak of energy loss can lie far higher. Over 8 eV ε₁ often grazes zero, so the plasmon can be many eV wide, and another zero could have counted. Its energy hasn't been tested against measurement."], "structure": {"origin_choice": 2, "cell": {"a": 4.318, "c": 10.019}, "sites": [["La", "2c", 0.25, 0.25, 0.2544], ["Ir", "2a", 0.75, 0.25, 0], ["Ir", "2c", 0.25, 0.25, 0.616], ["As", "2b", 0.75, 0.25, 0.5], ["As", "2c", 0.25, 0.25, 0.8615]], "relaxed_in": "r²SCAN", "starting_structure": "a calculated one from the Materials Project"}, "values": {"unscreened_plasma_energy_of_free_electrons_eV": 3.34, "least_unscreened_plasma_energy_over_polarisations_eV": 2.94, "polarisation_of_plasmon_and_onset": "across c", "lowest_plasmon_eV": 17.76, "interband_onset_eV": null, "reflectance_percent": {"450 nm": 43, "550 nm": 46, "633 nm": 48, "650 nm": 47}, "permittivity_at_633_nm": {"ε1": 5.7, "ε2": 18}, "interband_ε2": {"0.5 eV": 51, "0.75 eV": 21, "1 eV": 17, "1.25 eV": 19, "1.5 eV": 20, "2 eV": 17, "3 eV": 13, "5 eV": 10}, "colour_CIELAB": {"L*": 73, "a*": 3, "b*": 3, "C*": 4}, "sunlight_absorbed_by_an_opaque_piece_percent": 51, "daylight_through_a_10_nm_film_percent": 29, "width_of_hyperbolic_range_eV": 0.0, "absorption_of_a_small_sphere_in_water_um2_per_um3": {"400 to 700 nm": 14, "700 to 1350 nm": 6.1}, "mean_interband_ε2_from_800_to_2500_nm": 23}, "ground_state": {"method": "r²SCAN", "program": "dft", "energy_above_hull_meV_per_atom": 9, "magnetic_order": "none"}, "notes_on_the_results": {"notes": ["The free electrons' plasma energy is 3.34 eV (3.5 across c and 2.9 along c). The plasmon is given for light polarised across c, where the crystal conducts best. That polarisation's ε₁ first rises through zero at 0.90 eV, but with an ε₂ of 17 that is too damped to count as a plasmon. The lowest zero that is sharp, or has little loss, is the plasmon at 17.76 eV.", "Up to 8 eV, the mean ε₂ of the transitions between bands has a local peak of 10 at 6.9 eV. For light polarised across c, the ε₂ of the transitions between bands is already over 1 at 0.3 eV, the lowest energy that is looked at, so no onset is given. A clear window, in which it stays under 1 just above the plasmon, is looked for only where the plasmon lies under 5 eV.", "At 633 nm, depending on the polarisation, it reflects 47% across c and 50% along c, a contrast of 3 points.", "The absorption of a small sphere of it in water has no strong, clear peak between 0.5 and 5 eV, but rises to 44 μm² per μm³ by 5 eV. The sphere's plasmon needs ε₁ near −3.5 and a small ε₂.", "From 5.47 eV to 5.85 eV, ε₁ is negative for one polarisation and positive for another, and that is the widest of several such stretches. But to count as hyperbolic it has to be larger in size than ε₂ in both, and no such range is 0.05 eV wide. Within that stretch it comes nearest at 5.60 eV, where ε is 1.4 + 8.3i across c and −0.91 + 9.1i along c."]}, "run_times": {"this_property": ["r²SCAN single point with independent-particle optics (10 atoms, 294 k-points, 99 empty bands): 32 min on 4 vCPUs (Intel Xeon)."]}}